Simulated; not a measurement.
{"formula": "Rb3Ta2AsS11", "space_group": "Cc", "property": "relaxed structure and ground state", "method": {"name": "r²SCAN", "program": "VASP 6.6.1", "in_general": "The crystal is relaxed with density functional theory in VASP, a plane-wave PAW code, using r²SCAN, a meta-GGA functional, with spin. DFT starts from a learned potential's guess (PET-MAD or PET-OMat) where that lies near the starting structure, and from the starting structure too where the guess goes far. A few collinear magnetic orders are tried wherever a moment survives, and the relaxation keeps the starting symmetry unless such an order lowers it. All this is at 0 K, for perfectly ordered crystals, without zero-point energy, spin–orbit coupling, a Hubbard U or long-range dispersion forces. VASP gives the energies, forces and stresses, and our own optimiser moves the atoms and the cell, with the stress corrected for the finite cutoff."}, "values": {"volume_Å3_per_atom": 27.15, "density_g_per_cm3": 3.76, "formation_energy_eV_per_atom": -0.998, "cohesive_energy_eV_per_atom": 4.12, "band_gap_eV": 2.16, "least_direct_gap_eV": 2.22, "magnetic_order": "none"}, "structure": {"cell": {"a": 14.632, "b": 13.12, "c": 9.728, "beta": 98.72}, "sites": [["Rb", "4a", 0, 0.0656, 0], ["Rb", "4a", 0.1195, 0.4161, 0.7587], ["Rb", "4a", 0.2493, 0.0752, 0.6663], ["Ta", "4a", 0.1999, 0.2303, 0.2775], ["Ta", "4a", 0.387, 0.2932, 0.0938], ["As", "4a", 0.466, 0.1581, 0.8343], ["S", "4a", 0.0312, 0.1657, 0.6819], ["S", "4a", 0.0988, 0.3006, 0.0761], ["S", "4a", 0.1174, 0.3414, 0.4261], ["S", "4a", 0.1353, 0.0848, 0.3302], ["S", "4a", 0.2053, 0.208, 0.0261], ["S", "4a", 0.3002, 0.4516, 0.0367], ["S", "4a", 0.3046, 0.4031, 0.2395], ["S", "4a", 0.3286, 0.2533, 0.4706], ["S", "4a", 0.3652, 0.1721, 0.3037], ["S", "4a", 0.4028, 0.3129, 0.8441], ["S", "4a", 0.405, 0.1081, 0.0263]], "relaxed_in": "r²SCAN", "starting_structure": "a measured one from the Crystallography Open Database", "before_relaxation": {"space_group": "Cc", "cell": {"a": 14.44, "b": 12.801, "c": 9.569, "beta": 99.29}, "sites": [["Rb", "4a", 0, 0.0663, 0], ["Rb", "4a", 0.1193, 0.4194, 0.7569], ["Rb", "4a", 0.2507, 0.0773, 0.6703], ["Ta", "4a", 0.2014, 0.2295, 0.277], ["Ta", "4a", 0.3872, 0.2915, 0.0916], ["As", "4a", 0.4683, 0.1561, 0.8298], ["S", "4a", 0.0332, 0.1669, 0.6801], ["S", "4a", 0.0978, 0.3037, 0.073], ["S", "4a", 0.1197, 0.3425, 0.4296], ["S", "4a", 0.1335, 0.0831, 0.33], ["S", "4a", 0.2045, 0.2077, 0.0213], ["S", "4a", 0.3, 0.4543, 0.0349], ["S", "4a", 0.306, 0.4042, 0.241], ["S", "4a", 0.3334, 0.2501, 0.4741], ["S", "4a", 0.3675, 0.1667, 0.303], ["S", "4a", 0.4019, 0.3134, 0.838], ["S", "4a", 0.4046, 0.1026, 0.0206]]}}, "measured": ["Measured at 100 K: a = 14.440 Å, b = 12.801 Å, c = 9.569 Å and β = 99.29° (Bera et al., Journal of the American Chemical Society, 2008; COD 4101694). The relaxed volume is 5.8% larger. In the measured cell, the relaxed fractional coordinates put every atom within 0.09 Å of its measured place."], "notes_on_the_results": {"notes": ["Relaxed Rb₃Ta₂AsS₁₁: space group Cc, 34 atoms in the primitive cell, 27.15 Å³ per atom, 3.76 g/cm³", "Neighbours: Rb1 has 12 S at 3.35 to 4.27 Å and 1 Ta at 4.10 Å [1 more S at 4.49 Å]. Rb2 has 11 S at 3.38 to 4.11 Å and 1 As at 4.02 Å [1 more S at 4.32 Å]. Rb3 has 10 S at 3.25 to 4.07 Å and 1 As at 3.51 Å [1 more S at 4.33 Å]. Ta1 has 7 S at 2.22 to 2.79 Å [distorted TaS₇ pentagonal bipyramid]. Ta2 has 7 S at 2.22 to 2.87 Å [distorted TaS₇ pentagonal bipyramid]. As has 3 S (1 at 2.24, 1 at 2.26 and 1 at 2.28 Å) and 2 Rb at 3.51 and 4.02 Å. S1 and S4 have 1 Ta at 2.22 Å and 4 Rb at 3.25 to 3.57 Å. S2 and S6 have 1 S at 2.07 to 2.09 Å, 1 Ta at 2.45 Å (S–S–Ta 65 to 66°) and 3 Rb (2 at 3.35 to 3.51 and 1 at 4.05 to 4.11 Å). S3 has 1 As at 2.26 Å, 1 Ta at 2.49 Å (As–S–Ta 108°) and 2 Rb at 3.38 and 3.58 Å. S5 has 1 S at 2.09 Å, 2 Ta at 2.48 and 2.87 Å and 4 Rb at 3.51 to 4.05 Å. S7 has 1 S at 2.07 Å, 2 Ta at 2.46 and 2.79 Å and 2 Rb at 3.55 and 3.63 Å. S8 has 1 S at 2.08 Å, 1 Ta at 2.47 Å (S–S–Ta 66°) and 2 Rb at 3.33 and 3.44 Å. S9 has 1 S at 2.08 Å, 2 Ta at 2.51 and 2.65 Å and 2 Rb at 3.81 and 3.98 Å. S10 and S11 have 1 As at 2.24 to 2.28 Å, 1 Ta at 2.49 to 2.54 Å (As–S–Ta 90 to 93°) and 3 Rb at 3.59 to 4.15 Å. The shortest Ta–Ta distance is 3.59 Å.", "Formation energy: −0.998 eV per atom, from bcc Rb (space group Im-3m), bcc Ta (space group Im-3m), black As (space group Cmce, not its usual form) and orthorhombic S₈ (space group Fddd).", "Magnetism: no moments survive from a start with parallel spins.", "Band gap (r²SCAN): 2.16 eV, indirect, from Γ to a point near k = (0.87, 0, −0.58). The least direct gap is 2.22 eV, at a point near k = (0.74, 0.03, 0.4). Here k is in the reciprocal axes of the conventional cell."]}, "run_times": {"this_calculation": ["The learned potential PET-MAD, first guess at the structure, which DFT may not use (34 atoms): 19 s on 4 vCPUs (AMD EPYC).", "VASP, r²SCAN single point, 2 runs (34 atoms): 5.4 min (9 k-points, spin-polarised, light settings) and 7.3 min (24 k-points) on 16 vCPUs (AMD EPYC).", "The learned potential PET-OMat, finite-difference Hessian to precondition DFT's relaxation (34 atoms): 17 s on 4 vCPUs (Intel Xeon).", "VASP, r²SCAN relaxation (34 atoms, 9 k-points, 4 steps): 14 min on 16 vCPUs (AMD EPYC).", "VASP, r²SCAN single point with band energies (34 atoms, 12 k-points, bands at 148 k-points): 69 min on 16 vCPUs (AMD EPYC).", "Together these used 26 vCPU-hours."]}}